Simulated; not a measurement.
{"formula": "Mg4Mn9O13", "space_group": "R3m", "property": "refractive index and optical absorption", "method": {"name": "r²SCAN+U by independent particles, moved to HSE06's gap, without excitons, local fields, phonons or spin–orbit coupling", "program": "dft", "known_error": "We have no test on magnets, and in our tests on 54 other crystals with direct gaps over 1.2 eV, it missed the refractive index measured below the gap by 3% on average."}, "notes": ["In a magnet one shift for all transitions is crude, and those within an ion's own shell, which colour many such crystals, are missing. Its magnetic order, with its orbitals, has less symmetry than the given structure, and so adds to any difference between polarisations. Domains, or warmth, would average that part out.", "The onsets share the error of HSE06's gap. In our tests on eight chalcogenides of divalent manganese, HSE06 missed the measured gap by 0.3 eV on average, and was about 1 eV too narrow in the one oxide.", "The remaining notes are on the crystal's structure and ground state.", "In our tests on oxides of divalent Mn or Ni, the gap in r²SCAN with a U was mostly too narrow, by up to 1.8 eV.", "r²SCAN+U can choose the wrong magnetic order, or give one to a crystal that really has none."], "caution": "Some of these results are doubtful; see the notes after them.", "values": {"refractive_index_at_long_wavelengths": 1.97, "electronic_permittivity": 3.88, "refractive_index_at_589_nm": 2.01, "refractive_index_at_589_nm_by_polarisation": {"across c": 2.01, "along c": 2.03}, "birefringence_at_long_wavelengths": 0.014, "birefringence_at_589_nm": 0.017, "abbe_number": 31, "onset_of_direct_absorption_at_1_per_μm_eV": 4.02, "onset_above_band_gap_eV": 0.79, "onset_of_direct_absorption_at_10_per_μm_eV": 4.88, "direct_absorption_at_589_nm_per_μm": 0, "efficiency_of_an_ideal_solar_cell_0.5_μm_thick_by_direct_absorption_percent": 0.2}, "structure": {"cell": {"a": 3.08, "c": 99.32}, "sites": [["Mg", "3a", 0, 0, 0], ["Mg", "3a", 0, 0, 0.0746], ["Mg", "3a", 0, 0, 0.1514], ["Mg", "3a", 0, 0, 0.6908], ["Mn", "3a", 0, 0, 0.2292], ["Mn", "3a", 0, 0, 0.3081], ["Mn", "3a", 0, 0, 0.3827], ["Mn", "3a", 0, 0, 0.4595], ["Mn", "3a", 0, 0, 0.5362], ["Mn", "3a", 0, 0, 0.6151], ["Mn", "3a", 0, 0, 0.7665], ["Mn", "3a", 0, 0, 0.8433], ["Mn", "3a", 0, 0, 0.9222], ["O", "3a", 0, 0, 0.036], ["O", "3a", 0, 0, 0.113], ["O", "3a", 0, 0, 0.1898], ["O", "3a", 0, 0, 0.2687], ["O", "3a", 0, 0, 0.3454], ["O", "3a", 0, 0, 0.4198], ["O", "3a", 0, 0, 0.4966], ["O", "3a", 0, 0, 0.5757], ["O", "3a", 0, 0, 0.6548], ["O", "3a", 0, 0, 0.7295], ["O", "3a", 0, 0, 0.8062], ["O", "3a", 0, 0, 0.8827], ["O", "3a", 0, 0, 0.9616]], "relaxed_in": "r²SCAN+U (U = 1.7 eV on Mn)", "starting_structure": "a calculated one from the Materials Project"}, "ground_state": {"method": "r²SCAN+U", "program": "dft", "energy_above_hull_meV_per_atom": 14, "magnetic_order": "antiferromagnetic"}, "notes_on_the_results": {"notes": ["Every transition is moved up by 0.86 eV, which makes the least direct gap 3.28 eV, as in HSE06. The band gap in HSE06 is 3.23 eV, and without phonons nothing is absorbed between the two.", "The transition across r²SCAN+U's least direct gap is forbidden or nearly so: its Kane energy 2|p|²/m is under 0.01 eV. The first transition at that point whose mean Kane energy is 1 eV or more lies 1.76 eV higher.", "Direct absorption that is under 1 per μm, but can still matter in a thick piece, begins at the least direct gap of 3.28 eV.", "The polarisations' onsets lie close together: their spread, from where one reaches 1 per μm to where all do, is 0.04 eV.", "Up to 10 eV, the mean ε₂, smoothed by 0.1 eV, has a peak of 6.7 at 7.0 eV.", "The order of its spins splits polarisations that the given structure makes alike, so the spread of the onsets is unsure, and the birefringence may owe something to that order.", "The remaining notes are on the crystal's structure and ground state.", "In its magnetic order, a distortion strains the crystal by up to 0.7% and shifts atoms by up to 0.06 Å, which is averaged out in the structure that is given."]}, "run_times": {"this_property": ["HSE06 single point with band energies (52 atoms, 18 k-points, bands at 6 k-points, spin-polarised): 3.3 min on 32 vCPUs (Intel Xeon).", "r²SCAN+U single point with independent-particle optics (52 atoms, 72 k-points, 36-point k-mesh for the optics, 472 bands, k·p interpolation between the k-points, spin-polarised): 6.0 min on 16 vCPUs (AMD EPYC).", "r²SCAN+U single point with independent-particle optics (52 atoms, 72 k-points, 1 k-point for the optics, 158 empty bands, spin-polarised): 5.1 min on 16 vCPUs (AMD EPYC).", "Together these used 4.7 vCPU-hours."]}}